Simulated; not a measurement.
{"formula": "LaIr6Ge4", "space_group": "P-6m2", "property": "optical response and colour of a metal", "method": {"name": "r²SCAN", "program": "dft", "known_error": "In our tests on 21 metals, its reflectance near 633 nm missed the measured one by 4 percentage points in the median, but by 19 to 28 in copper, TiN and AuAl₂, and in an earlier test by 38 in VN."}, "notes": ["The spectrum is that of independent particles, without local fields or spin–orbit coupling. The free electrons' damping isn't calculated, but taken as 0.1 eV. The transitions between bands are smeared by 0.1 eV, and their lifetimes, which would smooth peaks and dips, are left out.", "A reflectance is a flat surface's at normal incidence, and the colour is that of its mirror reflection in daylight. They and ε are means over polarisations. The film is free-standing and has that mean ε, and the sunlight is AM1.5G. The sphere is far smaller than the wavelength, and a value for a range is a mean over photon energy.", "r²SCAN misplaces the f levels of La, so the transitions from or to them are unreliable.", "The lowest plasmon is taken as the first energy at which ε₁ rises through zero with an ε₂ under 2, or under 5 if that zero is sharp. The strongest peak of energy loss can lie far higher. Over 8 eV ε₁ often grazes zero, so the plasmon can be many eV wide, and another zero could have counted. Its energy hasn't been tested against measurement."], "structure": {"cell": {"a": 7.181, "c": 3.939}, "sites": [["La", "1a", 0, 0, 0], ["Ir", "3j", 0.5333, 0.4667, 0], ["Ir", "3k", 0.2009, 0.7991, 0.5], ["Ge", "1c", "1/3", "2/3", 0], ["Ge", "3k", 0.8033, 0.1967, 0.5]], "relaxed_in": "r²SCAN", "starting_structure": "a guess, made by putting other elements into another crystal's structure, and relaxing or resizing it with learned potentials"}, "values": {"unscreened_plasma_energy_of_free_electrons_eV": 2.62, "least_unscreened_plasma_energy_over_polarisations_eV": 2.34, "polarisation_of_plasmon_and_onset": "along c", "lowest_plasmon_eV": 21.92, "interband_onset_eV": null, "reflectance_percent": {"450 nm": 49, "550 nm": 50, "633 nm": 50, "650 nm": 50}, "permittivity_at_633_nm": {"ε1": 11, "ε2": 21}, "interband_ε2": {"0.5 eV": 35, "0.75 eV": 36, "1 eV": 28, "1.25 eV": 26, "1.5 eV": 19, "2 eV": 21, "3 eV": 18, "5 eV": 10}, "colour_CIELAB": {"L*": 76, "a*": 0, "b*": 1, "C*": 1}, "sunlight_absorbed_by_an_opaque_piece_percent": 49, "daylight_through_a_10_nm_film_percent": 21, "width_of_hyperbolic_range_eV": 0.0, "absorption_of_a_small_sphere_in_water_um2_per_um3": {"400 to 700 nm": 11, "700 to 1350 nm": 4.7}, "mean_interband_ε2_from_800_to_2500_nm": 28}, "ground_state": {"method": "r²SCAN", "program": "dft", "energy_above_hull_meV_per_atom": 0, "magnetic_order": "none"}, "notes_on_the_results": {"notes": ["The free electrons' plasma energy is 2.62 eV (2.3 across c and 3.1 along c). The plasmon is given for light polarised along c, where the crystal conducts best. That polarisation's ε₁ first rises through zero at 0.65 eV, but with an ε₂ of 22 that is too damped to count as a plasmon. The lowest zero that is sharp, or has little loss, is the plasmon at 21.92 eV.", "For light polarised along c, the ε₂ of the transitions between bands is already over 1 at 0.3 eV, the lowest energy that is looked at, so no onset is given. A clear window, in which it stays under 1 just above the plasmon, is looked for only where the plasmon lies under 5 eV.", "At 633 nm, depending on the polarisation, it reflects 49% across c and 52% along c, a contrast of 2 points by the unrounded values.", "The absorption of a small sphere of it in water has no strong, clear peak between 0.5 and 5 eV, but rises to 41 μm² per μm³ by 5 eV. The sphere's plasmon needs ε₁ near −3.5 and a small ε₂.", "From 5.25 eV to 6.16 eV, ε₁ is negative for one polarisation and positive for another, and that is the widest of several such stretches. But to count as hyperbolic it has to be larger in size than ε₂ in both, and no such range is 0.05 eV wide. Within that stretch it comes nearest at 5.79 eV, where ε is 1.6 + 10i across c and −1.4 + 8.9i along c."]}, "run_times": {"this_property": ["r²SCAN single point with independent-particle optics (11 atoms, 396 k-points, 181 bands, k·p interpolation between the k-points): 2.6 min on 4 vCPUs (AMD EPYC)."]}}